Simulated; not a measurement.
{"formula": "Na2CdPd2O6", "space_group": "C2/m", "property": "relaxed structure and formation energy", "method": {"name": "r²SCAN", "program": "dft", "known_error": "On oxides and halides in our tests, it missed measured formation enthalpies by 0.07 eV per atom and volumes by 1% on average. Its competing phases and elements may have used any of our builds. Put on one zero, their energies agreed within 0.13 meV per atom in nine of ten, but about one magnetic run in fifty ended in another state."}, "notes": ["A learned potential took the relaxation's first steps, and DFT finished it. No distortion of lower symmetry was looked for, except any that an order of spins or orbitals brings, so the crystal may be unstable against one.", "The hull is built from a list of measured and predicted phases of these elements, in the same method. Most of those were relaxed by a learned potential and then loosely by DFT, which in a few left the potential's cell as it was.", "In our tests the cohesive energies of 22 transition metals missed by 0.4 eV per atom on average, and a compound carries its elements' errors in proportion.", "A label such as O1 counts that element's sites, in the structure's order.", "The formation energy is relative to bcc Na, hcp Cd, fcc Pd (ferromagnetic in r²SCAN, unlike the real metal; the moments lower that metal by about 10 meV per Pd atom) and O₂ molecules.", "Our list of phases has no other structure of this formula, so none was compared.", "The gap of an oxide of Zn, Cd, In or tetravalent Sn in r²SCAN is often half the real one."], "structure": {"cell": {"a": 5.339, "b": 9.506, "c": 5.7, "beta": 108.15}, "sites": [["Na", "4g", 0, 0.1618, 0], ["Cd", "2c", 0, 0, 0.5], ["Pd", "4h", 0, 0.3351, 0.5], ["O", "4i", 0.2945, 0, 0.2966], ["O", "8j", 0.2433, 0.1859, 0.7001]], "relaxed_in": "r²SCAN", "before_relaxation": {"source": "a calculated one from the Alexandria database", "space_group": "C2/m", "cell": {"a": 5.44, "b": 9.676, "c": 5.804, "beta": 108.28}, "sites": [["Na", "4g", 0, 0.1631, 0], ["Cd", "2c", 0, 0, 0.5], ["Pd", "4h", 0, 0.3352, 0.5], ["O", "4i", 0.2938, 0, 0.2986], ["O", "8j", 0.2432, 0.1862, 0.699]]}}, "values": {"formation_energy_eV_per_atom": -1.041, "energy_above_hull_meV_per_atom": 31, "cohesive_energy_eV_per_atom": 3.63, "band_gap_eV": 1.44, "gap_is_direct": false, "least_direct_gap_eV": 1.55, "density_g_per_cm3": 5.64, "volume_Å3_per_atom": 12.5, "magnetic_order": "none", "dimensions_of_bonding": 3, "is_polar": false, "nearest_neighbours_Å": {"Pd–O": 2.02, "Cd–O": 2.22, "Na–O": 2.33}, "neighbours": {"Na": "6 O (2 at 2.33 and 4 at 2.46 Å) [NaO₆ octahedron, angles 75 to 103°]", "Cd": "6 O (2 at 2.22 and 4 at 2.28 Å) [CdO₆ octahedron, angles 78 to 102°]", "Pd": "6 O (2 at 2.02 and 4 at 2.05 Å) [PdO₆ octahedron, angles 80 to 95°]", "O1": "2 Pd at 2.05 Å, 1 Cd at 2.22 Å and 2 Na at 2.46 Å", "O2": "2 Pd at 2.02 and 2.05 Å (100° apart), 1 Cd at 2.28 Å and 2 Na at 2.33 and 2.46 Å"}, "shortest_distances_of_other_pairs_Å": {"Na–Na": 3.08, "Cd–Pd": 3.1, "Pd–Pd": 3.12, "Na–Cd": 3.24, "Na–Pd": 3.24}, "lowest_mixture_of_other_formulas": [{"formula": "Na2PdO3", "space_group": "Fddd", "share_of_atoms": 0.545, "formation_energy_eV_per_atom": -1.252, "structure_is_by_analogy": true}, {"formula": "Cd2Pd3O8", "space_group": "R-3m", "share_of_atoms": 0.295, "formation_energy_eV_per_atom": -0.786, "structure_is_by_analogy": true}, {"formula": "Cd2PdO4", "space_group": "Pbam", "share_of_atoms": 0.159, "formation_energy_eV_per_atom": -0.984, "structure_is_by_analogy": true}], "energy_above_that_mixture_meV_per_atom": 31}, "notes_on_the_results": {"notes": ["Through its 6 O, Na shares edges with 3 Na, 2 Cd and 4 Pd, and corners with 2 Cd and 4 Pd. Through its 6 O, Cd shares edges with 4 Na and 6 Pd, and corners with 4 Na. Through its 6 O, Pd shares edges with 4 Na, 3 Cd and 3 Pd, and corners with 4 Na.", "No moments survive from a start with parallel spins.", "The band gap is indirect, from a point near k = (0.25, 1, −0.15) to a point near k = (0.71, 0, −0.36). The least direct gap lies at a point near k = (0.75, 0, −0.42). Here k is in the reciprocal axes of the conventional cell."]}, "run_times": {"relaxation_and_ground_state": ["The learned potential PET-MAD, first guess at the structure, which DFT may not use (11 atoms): 12 s on 4 vCPUs (AMD EPYC).", "r²SCAN single point, 2 runs (11 atoms): 22 s (294 k-points) and 27 s (80 k-points, spin-polarised) on 4 vCPUs (Intel Xeon).", "r²SCAN relaxation (11 atoms, 80 k-points, 5 steps): 25 s on 4 vCPUs (Intel Xeon).", "r²SCAN single point with band energies (11 atoms, 80 k-points, bands at 152 k-points): 11 s on 16 vCPUs (Intel Xeon).", "r²SCAN single point with band energies (11 atoms, 80 k-points, bands at 39 k-points): 23 s on 4 vCPUs (Intel Xeon).", "Together these used 10 vCPU-minutes."]}}